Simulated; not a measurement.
{"formula": "SrNiRhSi2", "space_group": "I-4m2", "property": "relaxed structure and formation energy", "method": {"name": "r²SCAN", "program": "dft", "known_error": "On magnetic metals in our tests, it missed measured formation enthalpies by 0.08 eV per atom and volumes by 2% on average. Its competing phases and elements may have used any of our builds. Put on one zero, their energies agreed within 0.13 meV per atom in nine of ten, but about one magnetic run in fifty ended in another state."}, "notes": ["A learned potential took the relaxation's first steps, and DFT finished it. No distortion of lower symmetry was looked for, except any that an order of spins or orbitals brings, so the crystal may be unstable against one.", "The hull is built from a list of measured and predicted phases of these elements, in the same method. Most of those were relaxed by a learned potential and then loosely by DFT, which in a few left the potential's cell as it was.", "In our tests the cohesive energies of 22 transition metals missed by 0.4 eV per atom on average, and a compound carries its elements' errors in proportion.", "The states at the Fermi level are averaged over about 0.1 eV.", "The formation energy is relative to fcc Sr (ferromagnetic in r²SCAN, unlike the real metal; the moments lower that metal by about 8 meV per Sr atom), ferromagnetic fcc Ni, fcc Rh and diamond Si.", "Our list of phases has no other structure of this formula, so none was compared."], "caution": "Some of these results are doubtful; see the notes after them.", "values": {"formation_energy_eV_per_atom": -0.726, "energy_above_hull_meV_per_atom": 58, "cohesive_energy_eV_per_atom": 4.97, "band_gap_eV": 0.0, "states_at_fermi_level_per_eV_per_atom": 0.65, "unenhanced_sommerfeld_coefficient_mJ_per_K2_per_mol_of_atoms": 1.54, "density_g_per_cm3": 5.86, "volume_Å3_per_atom": 17.3, "magnetic_order": "ferromagnetic", "kind_of_order_is_decided_in_this_method": false, "dimensions_of_bonding": 3, "is_polar": false, "nearest_neighbours_Å": {"Ni–Si": 2.36, "Rh–Si": 2.36, "Sr–Si": 3.22}, "neighbours": {"Sr": "8 Si at 3.22 Å, 4 Ni at 3.30 Å and 4 Rh at 3.30 Å [2 more Si at 3.77 Å]", "Ni": "4 Si at 2.36 Å, 4 Rh at 2.88 Å and 4 Sr at 3.30 Å", "Rh": "4 Si at 2.36 Å, 4 Ni at 2.88 Å and 4 Sr at 3.30 Å", "Si": "2 Ni at 2.36 Å, 2 Rh at 2.36 Å, 1 Si at 2.84 Å and 4 Sr at 3.22 Å [1 more Sr at 3.77 Å]"}, "lowest_mixture_of_other_formulas": [{"formula": "SrNi2Si2", "space_group": "Cmcm", "share_of_atoms": 0.5, "formation_energy_eV_per_atom": -0.585, "structure_is_by_analogy": true}, {"formula": "SrRh2Si2", "space_group": "I4/mmm", "share_of_atoms": 0.5, "formation_energy_eV_per_atom": -0.983, "structure_is_by_analogy": true}], "energy_above_that_mixture_meV_per_atom": 58}, "structure": {"cell": {"a": 4.08, "c": 10.391}, "sites": [["Sr", "2a", 0, 0, 0], ["Ni", "2c", 0, 0.5, 0.25], ["Rh", "2d", 0, 0.5, 0.75], ["Si", "4e", 0, 0, 0.3633]], "relaxed_in": "r²SCAN", "before_relaxation": {"source": "a calculated one from the Alexandria database", "space_group": "I-4m2", "cell": {"a": 4.111, "c": 10.373}, "sites": [["Sr", "2a", 0, 0, 0], ["Ni", "2c", 0, 0.5, 0.25], ["Rh", "2d", 0, 0.5, 0.75], ["Si", "4e", 0, 0, 0.366]]}}, "notes_on_the_results": {"notes": ["The magnetic order is undecided, since the lowest states are too close to rank with confidence. DFT often gives a metal weak moments that the real one lacks, so this one's may not be real."]}, "run_times": {"relaxation_and_ground_state": ["The learned potential PET-OMat, first guess at the structure, which DFT may not use (5 atoms): 8 s on 4 vCPUs (Intel Xeon).", "r²SCAN single point, 12 runs: from 6 s (5 atoms, 392 k-points, light settings) to 27 s (10 atoms, 200 k-points, spin-polarised, light settings) on 4 vCPUs (AMD EPYC), summing to 2.6 min.", "r²SCAN single point, 2 runs (10 atoms, spin-polarised): 28 s (576 k-points) and 35 s (288 k-points, light settings) on 16 vCPUs (AMD EPYC).", "r²SCAN relaxation, 2 runs (5 atoms, 512 k-points, spin-polarised, 7 steps): 38 to 43 s each on 4 vCPUs (AMD EPYC).", "r²SCAN single point with band energies (5 atoms, 972 k-points, bands at 210 k-points, spin-polarised): 16 s on 16 vCPUs (AMD EPYC).", "Together these used 38 vCPU-minutes."]}}